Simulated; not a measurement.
{"formula": "Nd3TaO7", "space_group": "C222_1", "property": "infrared spectrum", "method": {"name": "r²SCAN, from the harmonic vibrations at Γ and the Born charges", "program": "our DFT code", "known_error": "In our tests of r²SCAN on 200 measured infrared and Raman lines of 41 crystals, half of the frequencies were within 1.6% and nine in ten within 7%, soft ones worst, but no intensity was compared with a measurement; none of those tests used our PAW files with 4f in the core."}, "notes": ["By symmetry, the optical modes are 14A, seen in Raman spectra alone; and 18B1 + 15B2 + 16B3, seen in both Raman and infrared spectra.", "Only a few kinds of bond are examined in naming a mode's motion, so it may also stretch others.", "The lines are at their harmonic, transverse frequencies. Stability away from Γ wasn't calculated. Intensities are areas, averaged over directions and for a mole of the formula as it's written. A relative one has the largest as 100, and is null where symmetry forbids the line. Brackets give the direction of the field that is absorbed. Only the main shares of the kinetic energy are given.", "The values leave out spin–orbit coupling.", "The remaining notes are on the crystal's structure and ground state.", "Nd is calculated as trivalent, with its 4f electrons held in the core, so their moment and levels are left out. Its PAW file is pslibrary's, regenerated with an added f projector that was set by agreement with VASP.", "The gap in r²SCAN is usually too narrow, but the 4f levels that are left out, above all Pr's and Tb's, can really lie inside a wide gap, and make the real one narrower still.", "With spin–orbit coupling a gap in r²SCAN is usually too narrow, so it needn't be nearer the real one than the gap without.", "The ground state's values with spin–orbit coupling are our DFT code's without it, plus the changes that VASP finds in r²SCAN, since our DFT code can't add it with our PAW files that hold 4f electrons in the core."], "caution": "Some of these results are doubtful; see the notes after them.", "structure": {"cell": {"a": 7.766, "b": 10.863, "c": 7.665}, "sites": [["Nd", "4a", -0.0335, 0, 0], ["Nd", "8c", 0.2326, 0.2689, 0.2588], ["Ta", "4a", 0.4985, 0, 0], ["O", "4b", 0, 0.1368, 0.25], ["O", "4b", 0, 0.442, 0.25], ["O", "4b", 0, 0.8704, 0.25], ["O", "8c", 0.1735, 0.3744, 0.5396], ["O", "8c", 0.1988, 0.3796, 0.9778]], "relaxed_in": "r²SCAN", "starting_structure": "a measured one from the Crystallography Open Database"}, "values": {"infrared_active_lines": 49, "strongest_line_cm-1": 287, "its_intensity_km_per_mol": 1577, "total_intensity_km_per_mol": 12466, "highest_polar_longitudinal_frequency_cm-1": 843, "lines": [{"frequency_cm-1": 75, "symmetry": "B1 (∥ c)", "relative_intensity": 0, "raman_active": true, "kinetic_energy": "Nd 59%, Ta 25%, O 17%"}, {"frequency_cm-1": 78, "symmetry": "A", "relative_intensity": null, "raman_active": true, "kinetic_energy": "Nd 90%"}, {"frequency_cm-1": 78, "symmetry": "B3 (∥ a)", "relative_intensity": 0, "raman_active": true, "kinetic_energy": "Nd 88%"}, {"frequency_cm-1": 83, "symmetry": "B2 (∥ b)", "relative_intensity": 0, "raman_active": true, "kinetic_energy": "Nd 65%, Ta 24%"}, {"frequency_cm-1": 85, "symmetry": "B1 (∥ c)", "relative_intensity": 5, "raman_active": true, "kinetic_energy": "Nd 42%, Ta 42%, O 16%"}, {"frequency_cm-1": 93, "symmetry": "A", "relative_intensity": null, "raman_active": true, "kinetic_energy": "Nd 79%, Ta 18%"}, {"frequency_cm-1": 95, "symmetry": "B1 (∥ c)", "relative_intensity": 0, "raman_active": true, "kinetic_energy": "Nd 87%"}, {"frequency_cm-1": 122, "symmetry": "B2 (∥ b)", "relative_intensity": 12, "raman_active": true, "kinetic_energy": "O 68%, Nd 30%"}, {"frequency_cm-1": 124, "symmetry": "B1 (∥ c)", "relative_intensity": 0, "raman_active": true, "kinetic_energy": "Nd 77%"}, {"frequency_cm-1": 126, "symmetry": "B3 (∥ a)", "relative_intensity": 11, "raman_active": true, "kinetic_energy": "Nd 83%"}, {"frequency_cm-1": 130, "symmetry": "A", "relative_intensity": null, "raman_active": true, "kinetic_energy": "Nd 98%"}, {"frequency_cm-1": 134, "symmetry": "B1 (∥ c)", "relative_intensity": 0, "raman_active": true, "kinetic_energy": "Nd 86%"}, {"frequency_cm-1": 143, "symmetry": "B1 (∥ c)", "relative_intensity": 0, "raman_active": true, "kinetic_energy": "Nd 45%, Ta 35%, O 20%"}, {"frequency_cm-1": 147, "symmetry": "A", "relative_intensity": null, "raman_active": true, "kinetic_energy": "Ta 55%, O 25%, Nd 21%"}, {"frequency_cm-1": 153, "symmetry": "B3 (∥ a)", "relative_intensity": 31, "raman_active": true, "kinetic_energy": "Nd 45%, O 28%, Ta 27%"}, {"frequency_cm-1": 161, "symmetry": "B1 (∥ c)", "relative_intensity": 6, "raman_active": true, "kinetic_energy": "O 44%, Ta 40%, Nd 16%"}, {"frequency_cm-1": 171, "symmetry": "B2 (∥ b)", "relative_intensity": 14, "raman_active": true, "kinetic_energy": "Nd 85%"}, {"frequency_cm-1": 184, "symmetry": "A", "relative_intensity": null, "raman_active": true, "kinetic_energy": "Nd 91%"}, {"frequency_cm-1": 184, "symmetry": "B2 (∥ b)", "relative_intensity": 5, "raman_active": true, "kinetic_energy": "Nd 72%, O 23%"}, {"frequency_cm-1": 185, "symmetry": "B3 (∥ a)", "relative_intensity": 0, "raman_active": true, "kinetic_energy": "Nd 96%"}, {"frequency_cm-1": 191, "symmetry": "B2 (∥ b)", "relative_intensity": 5, "raman_active": true, "kinetic_energy": "Nd 70%, Ta 20%"}, {"frequency_cm-1": 202, "symmetry": "B2 (∥ b)", "relative_intensity": 6, "raman_active": true, "kinetic_energy": "Ta 72%, O 17%"}, {"frequency_cm-1": 233, "symmetry": "B1 (∥ c)", "relative_intensity": 41, "raman_active": true, "kinetic_energy": "O 95%"}, {"frequency_cm-1": 235, "symmetry": "B2 (∥ b)", "relative_intensity": 0, "raman_active": true, "kinetic_energy": "Nd 79%"}, {"frequency_cm-1": 246, "symmetry": "B1 (∥ c)", "relative_intensity": 96, "raman_active": true, "kinetic_energy": "O 90%"}, {"frequency_cm-1": 256, "symmetry": "B3 (∥ a)", "relative_intensity": 11, "raman_active": true, "kinetic_energy": "O 88%"}, {"frequency_cm-1": 266, "symmetry": "A", "relative_intensity": null, "raman_active": true, "kinetic_energy": "O 96%"}, {"frequency_cm-1": 273, "symmetry": "B2 (∥ b)", "relative_intensity": 22, "raman_active": true, "kinetic_energy": "O 92%"}, {"frequency_cm-1": 281, "symmetry": "B1 (∥ c)", "relative_intensity": 45, "raman_active": true, "kinetic_energy": "O 95%"}, {"frequency_cm-1": 287, "symmetry": "B1 (∥ c)", "relative_intensity": 8, "raman_active": true, "kinetic_energy": "O 95%"}, {"frequency_cm-1": 287, "symmetry": "A", "relative_intensity": null, "raman_active": true, "kinetic_energy": "O 80%"}, {"frequency_cm-1": 287, "symmetry": "B2 (∥ b)", "relative_intensity": 100, "raman_active": true, "kinetic_energy": "O 86%"}, {"frequency_cm-1": 305, "symmetry": "A", "relative_intensity": null, "raman_active": true, "kinetic_energy": "O 90%"}, {"frequency_cm-1": 313, "symmetry": "B3 (∥ a)", "relative_intensity": 25, "raman_active": true, "kinetic_energy": "O 86%"}, {"frequency_cm-1": 319, "symmetry": "B3 (∥ a)", "relative_intensity": 91, "raman_active": true, "kinetic_energy": "O 85%"}, {"frequency_cm-1": 329, "symmetry": "A", "relative_intensity": null, "raman_active": true, "kinetic_energy": "O 91%"}, {"frequency_cm-1": 337, "symmetry": "B3 (∥ a)", "relative_intensity": 41, "raman_active": true, "kinetic_energy": "O 96%"}, {"frequency_cm-1": 337, "symmetry": "B1 (∥ c)", "relative_intensity": 7, "raman_active": true, "kinetic_energy": "O 94%"}, {"frequency_cm-1": 345, "symmetry": "B2 (∥ b)", "relative_intensity": 47, "raman_active": true, "kinetic_energy": "O 67%, Ta 29%"}, {"frequency_cm-1": 368, "symmetry": "B3 (∥ a)", "relative_intensity": 2, "raman_active": true, "kinetic_energy": "O 99%"}, {"frequency_cm-1": 373, "symmetry": "B2 (∥ b)", "relative_intensity": 1, "raman_active": true, "kinetic_energy": "O 99%"}, {"frequency_cm-1": 382, "symmetry": "B3 (∥ a)", "relative_intensity": 0, "raman_active": true, "kinetic_energy": "O 99%"}, {"frequency_cm-1": 389, "symmetry": "B1 (∥ c)", "relative_intensity": 0, "raman_active": true, "kinetic_energy": "O 96%"}, {"frequency_cm-1": 394, "symmetry": "B2 (∥ b)", "relative_intensity": 15, "raman_active": true, "kinetic_energy": "O 96%"}, {"frequency_cm-1": 406, "symmetry": "A", "relative_intensity": null, "raman_active": true, "kinetic_energy": "O 99%"}, {"frequency_cm-1": 409, "symmetry": "B3 (∥ a)", "relative_intensity": 16, "raman_active": true, "kinetic_energy": "O 93%"}, {"frequency_cm-1": 428, "symmetry": "A", "relative_intensity": null, "raman_active": true, "kinetic_energy": "O 100%"}, {"frequency_cm-1": 435, "symmetry": "B1 (∥ c)", "relative_intensity": 10, "raman_active": true, "kinetic_energy": "O 98%", "motion": "stretches Ta–O"}, {"frequency_cm-1": 452, "symmetry": "B2 (∥ b)", "relative_intensity": 4, "raman_active": true, "kinetic_energy": "O 98%"}, {"frequency_cm-1": 461, "symmetry": "B1 (∥ c)", "relative_intensity": 7, "raman_active": true, "kinetic_energy": "O 99%"}, {"frequency_cm-1": 477, "symmetry": "B3 (∥ a)", "relative_intensity": 7, "raman_active": true, "kinetic_energy": "O 99%"}, {"frequency_cm-1": 488, "symmetry": "B3 (∥ a)", "relative_intensity": 4, "raman_active": true, "kinetic_energy": "O 98%"}, {"frequency_cm-1": 490, "symmetry": "B1 (∥ c)", "relative_intensity": 7, "raman_active": true, "kinetic_energy": "O 98%"}, {"frequency_cm-1": 516, "symmetry": "A", "relative_intensity": null, "raman_active": true, "kinetic_energy": "O 98%", "motion": "stretches Ta–O"}, {"frequency_cm-1": 529, "symmetry": "A", "relative_intensity": null, "raman_active": true, "kinetic_energy": "O 99%"}, {"frequency_cm-1": 541, "symmetry": "B2 (∥ b)", "relative_intensity": 11, "raman_active": true, "kinetic_energy": "O 96%"}, {"frequency_cm-1": 569, "symmetry": "B3 (∥ a)", "relative_intensity": 15, "raman_active": true, "kinetic_energy": "O 99%"}, {"frequency_cm-1": 607, "symmetry": "B1 (∥ c)", "relative_intensity": 23, "raman_active": true, "kinetic_energy": "O 100%", "motion": "stretches Ta–O"}, {"frequency_cm-1": 611, "symmetry": "B2 (∥ b)", "relative_intensity": 28, "raman_active": true, "kinetic_energy": "O 97%", "motion": "stretches Ta–O"}, {"frequency_cm-1": 628, "symmetry": "B3 (∥ a)", "relative_intensity": 9, "raman_active": true, "kinetic_energy": "O 99%", "motion": "stretches Ta–O"}, {"frequency_cm-1": 671, "symmetry": "B1 (∥ c)", "relative_intensity": 0, "raman_active": true, "kinetic_energy": "O 99%", "motion": "stretches Ta–O"}, {"frequency_cm-1": 757, "symmetry": "A", "relative_intensity": null, "raman_active": true, "kinetic_energy": "O 100%", "motion": "stretches Ta–O"}, {"frequency_cm-1": 841, "symmetry": "B3 (∥ a)", "relative_intensity": 1, "raman_active": true, "kinetic_energy": "O 100%", "motion": "stretches Ta–O"}]}, "ground_state": {"method": "r²SCAN", "program": "our DFT code", "energy_above_hull_meV_per_atom": 0, "magnetic_order_without_4f_moments": "none"}, "notes_on_the_results": {"notes": ["The second strongest line, at 246 cm⁻¹, is 96% as strong as the strongest, so a small error could make them change places.", "The Born charges, as means over directions and each element's atoms, are 4.09 for Nd, 6.81 for Ta and −2.72 for O. A line's dipole needn't follow from the mean Born charges, since their principal values run from −4.80 to −1.48 for O.", "The remaining notes are on the crystal's structure and ground state.", "The ground state's band edges weren't searched for again with spin–orbit coupling, so its gap with that may be too wide."]}, "run_times": {"this_property": ["Our DFT code, r²SCAN DFPT Γ-point phonons, permittivity and Born charges with their ground state (22 atoms, 36 k-points, 144-point k-mesh for the field's response in a reduced basis): 1.9 min on one H100 GPU."]}}